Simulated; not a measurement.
{"formula": "AgCoF4", "space_group": "Cmmm", "property": "effective masses", "method": {"name": "r²SCAN+U without spin–orbit coupling or phonons, as the bare bands' conductivity masses, averaged over each edge's carriers at 300 K", "program": "The DFT code and BoltzTraP2 26.3.1"}, "notes": ["A carrier's mass is the harmonic mean over directions.", "The distance to the next band is the least at one k-point, among the states within 0.1 eV of the edge.", "The moments are held in their order, which a real crystal may have lost at 300 K. Another order, even of nearly the same energy, can halve or double a heavy mass.", "Values are capped at 50 mₑ. A heavier mass is only rough, and the interpolation's noise can make it far too light.", "These masses can depend strongly on the U, and with the same U two codes differed by a quarter in one of our tests. Real carriers in such a crystal may hop as small polarons, which are left out.", "The remaining notes are on the crystal's structure and ground state.", "In our tests on five chlorides and bromides, the gap in r²SCAN with a U was up to 1.5 eV too narrow. We have tested no fluoride, whose gap may be several eV too narrow.", "r²SCAN+U can choose the wrong magnetic order, or give one to a crystal that really has none."], "caution": "Some of these results are doubtful; see the notes after them.", "values": {"electron_mass_mₑ": 5.6, "electron_masses_by_direction_mₑ": {"along b": 2.1, "along c": 16, "along a": "over 50"}, "electron_density_of_states_mass_mₑ": 9.8, "effective_density_of_conduction_states_at_300_K_per_cm3": 7.7e+20, "distance_to_the_next_conduction_band_of_its_spin_eV": 0.36, "hole_mass_mₑ": 3.4, "hole_masses_by_direction_mₑ": {"along a": 1.7, "along c": 6.2, "along b": 7.8}, "hole_density_of_states_mass_mₑ": 3.5, "effective_density_of_valence_states_at_300_K_per_cm3": 1.6e+20, "distance_to_the_next_valence_band_of_its_spin_eV": 0.02}, "structure": {"cell": {"a": 7.321, "b": 7.324, "c": 3.09}, "sites": [["Ag", "2a", 0, 0, 0], ["Co", "2c", 0.5, 0, 0.5], ["F", "4g", 0.3263, 0, 0], ["F", "4j", 0, 0.2502, 0.5]], "relaxed_in": "r²SCAN+U (U = 2.3 eV on Co)", "starting_structure": "a calculated one from the Open Quantum Materials Database"}, "ground_state": {"method": "r²SCAN+U", "program": "dft", "energy_above_hull_meV_per_atom": 27, "magnetic_order": "antiferromagnetic"}, "notes_on_the_results": {"notes": ["Electrons: 2.13 mₑ along b, 16.3 along c and 280 along a, with a harmonic mean of 5.62. Their density-of-states mass, with all bands and valleys, is 9.84 mₑ. At the edge's own wavevector, the next band of its spin lies 0.65 eV higher. Among the states within 0.1 eV of the edge, that vertical distance falls to about 0.36 eV.", "The gap of these bands, 0.71 eV, is well under HSE06's, 2.12, but HSE06 can overstate the gaps of such compounds, so either may be the nearer.", "The magnetic cell is twice as large as the crystal's primitive cell. That folds the bands, so the next band can be the same one, brought from another wavevector.", "The remaining notes are on the crystal's structure and ground state.", "The crystal's relaxation began in space group C2/m with 6 atoms in the primitive cell, and ended within 0.03 Å of the higher symmetry of space group Cmmm.", "The crystal lies 27 meV per atom above another structure of this formula, one built by analogy with a form of AgPdF₄, in space group P2_1/c."], "on_the_method": {"known_error": "We have no test on magnets or on bands as narrow as its electrons' and holes', whose masses depend strongly on the functional and the U, and whose real carriers often hop as small polarons."}}, "run_times": {"this_property": ["r²SCAN+U single point with band energies, 6 runs (12 atoms, 224 k-points, spin-polarised): from 11 s (bands at 1 k-point) to 22 s (bands at 320 k-points) on 16 vCPUs (AMD EPYC), summing to 1.8 min.", "BoltzTraP2, band interpolation and Boltzmann transport (12 atoms, 12 bands, 605 irreducible k-points): 8 s on 4 vCPUs (AMD EPYC).", "Together these used 30 vCPU-minutes."]}}